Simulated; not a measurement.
{"formula": "PdIn", "space_group": "Pm-3m", "property": "sound speeds, the Debye temperature, and rough estimates of the thermal conductivity", "method": {"name": "Christoffel's equation for sound, starting from the crystal as relaxed in vdW-DF-cx", "program": "VASP 6.6.1", "run_in": "vdW-DF-cx", "by_quantity": ["Debye temperature, longitudinal speed of sound, transverse speed of sound: vdW-DF-cx, from the elastic constants"], "in_general": "The elastic constants, from strained cells in the ground state's own method, give the speeds and the Debye temperature. Cahill's model gives the conductivity of a glass, and Slack's formula a rough one for the crystal, with no scattering calculated and the anharmonicity guessed from Poisson's ratio. In our test on 51 measured crystals, with r²SCAN's elastic constants, Slack's was typically off by a factor of 2.6, either way. The ground state's own program gives the stresses. Our own scripts fit the elastic constants to them, and apply the published formulas."}, "values": {"longitudinal_sound_speed_of_a_polycrystal_in_km/s": 4.09, "shear_sound_speed_of_a_polycrystal_in_km/s": 1.77, "Debye_mean_of_the_sound_speeds_in_km/s": 1.96, "highest_sound_speed_in_any_direction_in_km/s": 4.42, "lowest_sound_speed_in_any_direction_in_km/s": 1.2, "acoustic_impedance_of_a_polycrystal_in_MRayl": 43.7, "Debye_temperature_from_the_elastic_constants_in_K": 226, "least_lattice_thermal_conductivity_at_300_K_by_Cahill's_model_in_W/(m_K)": 0.6, "lattice_thermal_conductivity_at_300_K_by_Slack's_formula_in_W/(m_K)": null}, "structure": {"cell": {"a": 3.253}, "sites": [["Pd", "1a", 0, 0, 0], ["In", "1b", 0.5, 0.5, 0.5]], "relaxed_in": "vdW-DF-cx", "starting_structure": "a calculated one from the Materials Project"}, "notes_on_the_results": {"notes": ["Sound, from the elastic constants by VASP's vdW-DF-cx: in a polycrystal 4.09 km/s lengthwise and 1.77 in shear, from a bulk modulus of 134 GPa, a shear modulus of 33.6 GPa and a density of 10.67 g/cm³. Its acoustic impedance is 43.7 MRayl.", "The three waves' speeds in km/s are 3.80, 2.30 and 2.30 along a. Over all directions they range from 1.20 to 4.42.", "Debye temperature: 226 K, from a mean speed of 1.96 km/s, which is over the single crystal's directions and weights the slowest waves most.", "Cahill's model gives 0.60 W/(m K) at 300 K for the conductivity that its lattice would have as a glass, which is roughly the least that it could have.", "In vdW-DF-cx it is a metal, whose electrons carry and scatter heat, so Slack's estimate is left out."]}, "run_times": {"this_calculation": ["The learned potential PET-OMat, finite-difference Hessian to precondition DFT's relaxation, 2 runs (2 atoms): 1 s each on 4 vCPUs (Intel Xeon).", "VASP, vdW-DF-cx relaxation in a fixed cell for the elastic constants, 2 runs (2 atoms, 25×25×25 k-mesh, 1 step): 4.1 to 4.4 min each on 16 vCPUs (AMD EPYC).", "Together these used 2.3 vCPU-hours."]}}